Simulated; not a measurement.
{"formula": "TiOCl", "space_group": "Pmmn", "property": "relaxed structure and ground state", "method": {"name": "r²SCAN+rVV10", "program": "dft", "in_general": "The crystal is relaxed with density functional theory in a plane-wave PAW code, using r²SCAN+rVV10, with spin. That is r²SCAN, a meta-GGA functional, with the nonlocal rVV10 term for dispersion forces. DFT starts from a learned potential's guess (PET-MAD or PET-OMat) where that lies near the starting structure, and from the starting structure too where the guess goes far. A few collinear magnetic orders are tried wherever a moment survives, and the relaxation keeps the starting symmetry unless such an order lowers it. All this is at 0 K, for perfectly ordered crystals, without zero-point energy, spin–orbit coupling or a Hubbard U."}, "structure": {"origin_choice": 2, "cell": {"a": 3.357, "b": 3.762, "c": 8.01}, "sites": [["Ti", "2a", 0.25, 0.25, 0.1207], ["O", "2b", 0.25, 0.75, 0.0573], ["Cl", "2b", 0.25, 0.75, 0.6656]], "relaxed_in": "r²SCAN+rVV10", "starting_structure": "a measured one from the Crystallography Open Database", "before_relaxation": {"space_group": "Pmmn", "origin_choice": 2, "cell": {"a": 3.361, "b": 3.786, "c": 8.045}, "sites": [["Ti", "2a", 0.25, 0.25, 0.1193], ["O", "2b", 0.25, 0.75, 0.0554], ["Cl", "2b", 0.25, 0.75, 0.668]]}}, "values": {"volume_Å3_per_atom": 16.86, "density_g_per_cm3": 3.26, "formation_energy_eV_per_atom": -2.678, "cohesive_energy_eV_per_atom": 5.7, "band_gap_eV": 0.33, "least_direct_gap_eV": 0.33, "magnetic_order": "antiferromagnetic", "net_spin_moment_μB_per_formula_unit": 0.0, "largest_atomic_spin_moment_μB": 0.64}, "measured": ["Measured at an unlisted temperature: a = 3.361 Å, b = 3.786 Å and c = 8.045 Å (Zhurnal Neorganicheskoi Khimii 35, 1945, 1990; COD 1534961). The relaxed volume is 1.2% smaller. In the measured cell, the relaxed fractional coordinates put every atom within 0.02 Å of its measured place."], "notes_on_the_results": {"notes": ["Relaxed TiOCl: space group Pmmn, 6 atoms in the primitive cell, 16.86 Å³ per atom, 3.26 g/cm³", "Neighbours: Ti has 4 O (2 at 1.95 and 2 at 2.20 Å, the nearest two 150° apart) and 2 Cl at 2.40 Å [TiO₄Cl₂ octahedron, uneven bonds, angles 80 to 101°]. O has 4 Ti (2 at 1.95 and 2 at 2.20 Å, the nearest two 150° apart). Cl has 2 Ti at 2.40 Å (89° apart). The shortest Ti–Ti distance is 3.18 Å.", "The strongest bonds, judged by their lengths, form layers, and the shortest contact between those is Cl–Cl at 3.66 Å.", "DFT ends in this structure both from the starting structure and from a learned potential's guess.", "Formation energy: −2.678 eV per atom, from ω-Ti (space group P6/mmm, lower in r²SCAN+rVV10 than its usual form), O₂ molecules and Cl₂ molecules.", "Magnetism: antiferromagnetic, with no net moment. Spins are opposed in half of the Ti–Ti pairs at 3.18 Å and in all at 3.36 Å. The spins form alternating (102) layers, 2.6 Å apart. The pairs that O bridges at over 140° are Ti–O–Ti at 3.76 Å (150°), all parallel. The moments within atomic spheres, whose radii are about 0.4 of each atom's shortest bond and so grow with it, are Ti ±0.64 μB.", "This is the lowest state found from ten collinear starts. On the structure relaxed from parallel spins, rougher runs with fewer k-points give the states these energies in meV per Ti, by the share of Ti–Ti pairs that are opposed: this order (half at 3.16 Å, all at 3.45 Å, none at 3.76 Å and half at 6.50 Å), −13.2; half at 3.16 Å, all at 3.45 Å, half at 3.76 Å and half at 6.50 Å, −12.3; half at 3.16 Å, all at 3.45 Å, all at 3.76 Å and half at 6.50 Å, −11.8; 1/4 at 3.16 Å, half at 3.45 Å, half at 3.76 Å and 3/4 at 6.50 Å, −5.8; parallel, 0. With each relaxed and with the full k-points, this state lies 26 meV per Ti below parallel spins. The list leaves out further states, from +0.1 up. In the list, the state at 0 is a metal.", "Band gap (r²SCAN+rVV10): 0.33 eV, direct. That is in the zone of the magnetic cell, which is twice as large as the crystal's primitive cell and folds its bands."]}, "run_times": {"this_calculation": ["r²SCAN+rVV10 single point, 18 runs: from 6 s (6 atoms, 240 k-points, spin-polarised, light settings) to 18 s (12 atoms, 96 k-points, spin-polarised, light settings) on 4 vCPUs, summing to 3.4 min.", "r²SCAN+rVV10 single point, 13 runs (spin-polarised, light settings): from 4 s (12 atoms, 108 k-points) to 16 s (12 atoms, 90 k-points) on 16 vCPUs, summing to 84 s.", "r²SCAN+rVV10 relaxation, 15 runs (spin-polarised): from 8 s (6 atoms, 360 k-points, 5 steps) to 70 s (24 atoms, 112 k-points, 10 steps) on 16 vCPUs, summing to 6.8 min.", "r²SCAN+rVV10 relaxation, 6 runs (spin-polarised): from 49 s (12 atoms, 462 k-points, 2 steps) to 22 min (24 atoms, 112 k-points, 16 steps) on 32 vCPUs (AMD EPYC), summing to 36 min.", "r²SCAN+rVV10 single point, 2 runs (12 atoms, 480 k-points, spin-polarised): 52 to 59 s each on 16 vCPUs (AMD EPYC).", "r²SCAN+rVV10 single point (24 atoms, 240 k-points, spin-polarised): 3.3 min on 32 vCPUs (AMD EPYC).", "r²SCAN+rVV10 single point with band energies, 2 runs (12 atoms, 440 k-points, spin-polarised): 20 s (bands at 31 k-points) and 24 s (bands at 192 k-points) on 16 vCPUs (Intel Xeon).", "Together these used 24 vCPU-hours."]}}